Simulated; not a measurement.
{"formula": "KAgAlF6", "space_group": "C2", "property": "refractive index and optical absorption", "method": {"name": "r²SCAN by independent particles, moved to HSE06's gap, without excitons, local fields, phonons or spin–orbit coupling", "program": "dft", "known_error": "We have no test on magnets, and in our tests on 54 other crystals with direct gaps over 1.2 eV, it missed the refractive index measured below the gap by 3% on average."}, "notes": ["The onsets share the error of HSE06's gap. We have no test on such magnets, and in our tests on 44 magnetic insulators of 3d metals HSE06 missed the measured gap by 0.7 eV on average.", "Coordinates of k are in the reciprocal axes of the conventional cell.", "The remaining notes are on the crystal's structure and ground state.", "r²SCAN can choose the wrong magnetic order, or give one to a crystal that really has none."], "caution": "Some of these results are doubtful; see the notes after them.", "structure": {"cell": {"a": 5.608, "b": 9.224, "c": 5.477, "beta": 91.62}, "sites": [["K", "2a", 0, 0, 0], ["Ag", "2b", 0, 0.6702, 0.5], ["Al", "2b", 0, 0.3336, 0.5], ["F", "4c", 0.1203, 0.4828, 0.6926], ["F", "4c", 0.1273, 0.2065, 0.7056], ["F", "4c", 0.2195, 0.834, 0.6692]], "relaxed_in": "r²SCAN", "starting_structure": "a calculated one from the Alexandria database"}, "values": {"refractive_index_at_long_wavelengths": 1.47, "electronic_permittivity": 2.17, "refractive_index_at_589_nm": 1.51, "refractive_index_at_589_nm_by_polarisation": {"at 30° from c": 1.4, "at 31° from a": 1.51, "along b": 1.61}, "birefringence_at_long_wavelengths": 0.173, "birefringence_at_589_nm": 0.216, "abbe_number": null, "onset_of_direct_absorption_at_1_per_μm_eV": 2.66, "onset_above_band_gap_eV": 0.1, "onset_of_direct_absorption_at_10_per_μm_eV": 3.79, "direct_absorption_at_589_nm_per_μm": 0, "efficiency_of_an_ideal_solar_cell_0.5_μm_thick_by_direct_absorption_percent": 4.1}, "ground_state": {"method": "r²SCAN", "program": "dft", "energy_above_hull_meV_per_atom": 51, "magnetic_order": "ferromagnetic", "kind_of_order_is_decided_in_this_method": false}, "notes_on_the_results": {"notes": ["Every transition is moved up by 1.80 eV, which makes the least direct gap 2.66 eV, as in HSE06. The band gap in HSE06 is 2.57 eV, and without phonons nothing is absorbed between the two.", "The transition across r²SCAN's least direct gap, at the zone-boundary point k = (0, 1, 0.5), is weak: its Kane energy 2|p|²/m is 0.01 eV, as a mean over polarisations. No transition at that point up to 3.0 eV higher has a mean Kane energy of 1 eV.", "Some polarisation reaches 1 per μm at 2.66 eV, but from 2.91 to 3.70 eV none does, and only at 4.82 eV do they all. The first polarisation lies at 3° from a and the last at 40° from a, 37° apart. In between, the strongest absorption falls back to 0.00 per μm, at 3.04 eV.", "Up to 10 eV, the mean ε₂, smoothed by 0.1 eV, has 5 peaks, of which the lowest in energy and the most prominent are 0.79 at 3.9 eV, 0.81 at 4.4 eV, 1.3 at 5.3 eV and 0.65 at 6.6 eV.", "The mean index rises by 0.0613 from 656 to 486 nm, for an Abbe number of 8.3, which doesn't count, since the crystal absorbs at or near those wavelengths.", "Sunlight (AM1.5G) offers 5.4 mA/cm² above the band gap of 2.57 eV, of which a film 500 nm thick on a mirror, with no reflection at its front, absorbs 2.0 by direct transitions. With only the radiative loss of a perfect absorber with that gap, a film's efficiency would be 4.1%. That is as uncertain as the absorption near the edge.", "The shift exceeds the gap that it corrects, so the strength of the absorption near the edge is uncertain. Where that absorption is strong, the index is uncertain too, even at long wavelengths. In a magnet one shift for all transitions is crude, and those within an ion's own shell, which colour many such crystals, are missing.", "A weaker band lies below the main absorption, and the onset at 1 per μm may be either's.", "The remaining notes are on the crystal's structure and ground state.", "The magnetic order is undecided, since the lowest states are too close to rank with confidence.", "Without a U, the gap in r²SCAN of a compound with moments on an open d shell can be several times too narrow."]}, "run_times": {"this_property": ["HSE06 single point with band energies (9 atoms, 63 k-points, bands at 5 k-points, spin-polarised): 24 s on 16 vCPUs (Intel Xeon).", "r²SCAN single point with independent-particle optics (9 atoms, 288 k-points, 67 bands, k·p interpolation between the k-points, spin-polarised): 36 s on 16 vCPUs (AMD EPYC).", "r²SCAN single point with independent-particle optics (9 atoms, 288 k-points, 1 k-point for the optics, 13 empty bands, spin-polarised): 51 s on 16 vCPUs (Intel Xeon).", "Together these used 30 vCPU-minutes."]}}